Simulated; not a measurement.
{"formula": "GdDyBr6", "space_group": "C2", "property": "effective masses", "method": {"name": "r²SCAN+rVV10 without spin–orbit coupling or phonons, as the bare bands' conductivity masses, averaged over each edge's carriers at 300 K", "program": "Our DFT code and BoltzTraP2 26.3.1"}, "notes": ["The layers lie in the ab plane.", "A carrier's mass is the harmonic mean over directions.", "The distance to the next band is the least at one k-point, among the states within 0.1 eV of the edge.", "A density-of-states mass is that of one band with both spins which would hold as many carriers.", "Spin–orbit coupling on its heavy atoms can change the masses markedly.", "Real 4f levels, which are left out, can lie within the gap, and then take the place of a band edge.", "The moments are held in their order, which a real crystal may have lost at 300 K. Another order, even of nearly the same energy, can halve or double a heavy mass.", "Values are capped at 50 mₑ. A heavier mass is only rough, and the interpolation's noise can make it far too light.", "Coordinates of k are in the reciprocal axes of the conventional cell.", "The remaining notes are on the crystal's structure and ground state.", "Dy is calculated as trivalent, with its 4f electrons held in the core, so their moment and levels are left out. Its PAW file is pslibrary's, regenerated with an added f projector that was set by agreement with VASP.", "The gap in r²SCAN+rVV10 is usually too narrow, but the 4f levels that are left out, above all Pr's and Tb's, can really lie inside a wide gap, and make the real one narrower still.", "r²SCAN+rVV10 can choose the wrong magnetic order, or give one to a crystal that really has none."], "caution": "Some of these results are doubtful; see the notes after them.", "values": {"electron_mass_mₑ": "over 50", "electron_masses_by_direction_mₑ": {"along b": "over 50", "along a": "over 50", "normal to the ab plane": "over 50"}, "electron_mass_within_layers_mₑ": "over 50", "electron_density_of_states_mass_mₑ": 29, "effective_density_of_conduction_states_at_300_K_per_cm3": 3.9e+21, "conduction_bottom_at": "zone-boundary point k = (0, 1, 0.5)", "distance_to_the_next_conduction_band_of_its_spin_eV": 0.03, "distance_to_the_conduction_bottom_of_the_other_spin_eV": 0.56, "hole_mass_mₑ": 1.5, "hole_masses_by_direction_mₑ": {"normal to the ab plane": 0.68, "along a": 3.2, "along b": 4.5}, "hole_mass_within_layers_mₑ": 3.8, "hole_density_of_states_mass_mₑ": 1.4, "effective_density_of_valence_states_at_300_K_per_cm3": 4.1e+19, "valence_top_at": "Γ", "distance_to_the_next_valence_band_of_its_spin_eV": 0.14, "distance_to_the_valence_top_of_the_other_spin_eV": 0.1}, "structure": {"cell": {"a": 7.12, "b": 12.299, "c": 6.78, "beta": 110.43}, "sites": [["Gd", "2a", 0, 0, 0], ["Dy", "2a", 0, 0.3328, 0], ["Br", "4c", 0.2306, 0.1682, 0.2548], ["Br", "4c", 0.2409, 0.3394, 0.7522], ["Br", "4c", 0.2461, 0.9913, 0.7514]], "relaxed_in": "r²SCAN+rVV10", "starting_structure": "a calculated one from the Open Quantum Materials Database"}, "ground_state": {"method": "r²SCAN+rVV10", "program": "our DFT code", "energy_above_hull_meV_per_atom": 16, "magnetic_order_without_the_4f_moments_of_Dy": "ferromagnetic", "kind_of_order_is_decided_in_this_method": false}, "notes_on_the_results": {"notes": ["Electrons, whose edge lies at the zone-boundary point k = (0, 1, 0.5): 510 mₑ along b, 530 along a and 1600 normal to the ab plane, with a harmonic mean of 670. Within the layers the mass runs from 510 mₑ along b to 530 along a, with a harmonic mean of 520. Their density-of-states mass, that of one band with both spins which would hold as many carriers as all their valleys do, is 28.9 mₑ. At the edge's own wavevector, the next band of its spin lies 0.06 eV higher. Among the states within 0.1 eV of the edge, that vertical distance falls to about 0.03 eV. The other spin's edge lies about 0.56 eV higher.", "HSE06 puts the conduction bottom at zone-boundary point k = (0, 1, 0), so the electrons' masses may differ from these.", "The conduction bottom is probably gadolinium's empty 4f level, as it chiefly was in 161 of the 162 similar crystals with such heavy electrons whose edges we analysed. The electrons' masses then depend strongly on where that level falls, and in one repeat a second code's was nearly three times as heavy.", "The remaining notes are on the crystal's structure and ground state.", "The magnetic order is undecided, since the lowest states are too close to rank with confidence.", "The gap depends on the order: in r²SCAN+rVV10 and on the same k-points, another state, with opposed spins and no net moment, has a gap that is 0.05 eV wider."], "on_the_method": {"known_error": "We have no test on magnets or on bands as narrow as its electrons', whose masses depend strongly on the functional, and whose real carriers often hop as small polarons."}}, "run_times": {"this_property": ["Our DFT code, r²SCAN+rVV10 single point with band energies, 6 runs (8 atoms, 160 k-points, spin-polarised): from 26 s (bands at 64 k-points) to 67 s (bands at 320 k-points) on 16 vCPUs, summing to 4.6 min.", "BoltzTraP2, band interpolation and Boltzmann transport (8 atoms, 17 bands, 624 irreducible k-points): 31 s on 4 vCPUs (Intel Xeon).", "Together these used 76 vCPU-minutes."]}}